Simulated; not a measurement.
{"formula": "Cs2SnS3", "space_group": "C2/m", "property": "band gap", "method": {"name": "HSE06, without phonons or spin–orbit coupling, but for the values that name the coupling", "program": "dft", "known_error": "In our tests on 150 semiconductors to which it gave 1 to 4 eV, HSE06 missed the measured gap by 0.3 eV on average, and was up to about 1 eV too narrow in ionic ones."}, "notes": ["The change that spin–orbit coupling makes to the gap is from HSE06 made self-consistent with it."], "values": {"band_gap_eV": 3.51, "gap_type": "direct", "valence_top_at": "Γ", "conduction_bottom_at": "Γ", "least_direct_gap_eV": 3.51, "band_gap_with_spin_orbit_eV": 3.51, "least_direct_gap_with_spin_orbit_eV": 3.51}, "structure": {"cell": {"a": 14.172, "b": 7.244, "c": 10.157, "beta": 124.76}, "sites": [["Cs", "4i", 0.0808, 0, 0.3609], ["Cs", "4i", 0.307, 0, 0.1848], ["Sn", "4i", 0.3787, 0, 0.811], ["S", "4g", 0, 0.25, 0], ["S", "4i", 0.1995, 0, 0.7726], ["S", "4i", 0.3862, 0, 0.5869]], "relaxed_in": "r²SCAN+rVV10", "starting_structure": "a calculated one, made by putting other elements into a structure from the Materials Project or the Crystallography Open Database and relaxing it with the learned potential PET-OMat"}, "ground_state": {"method": "r²SCAN+rVV10", "program": "dft", "energy_above_hull_meV_per_atom": 0, "band_gap_eV": 2.83, "band_gap_with_spin_orbit_eV": 2.84, "magnetic_order": "none"}, "run_times": {"this_property": ["HSE06 single point with band energies (12 atoms, 30 k-points, bands at 5 k-points): 20 s on 16 vCPUs (AMD EPYC).", "HSE06 single point (12 atoms, 12 k-points): 8 s on 16 vCPUs (AMD EPYC).", "HSE06+SOC single point (12 atoms, 12 k-points): 51 s on 16 vCPUs (AMD EPYC).", "Together these used 21 vCPU-minutes."]}}